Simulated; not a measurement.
{"step": "Mo((CH3)3CN)2(N(CH3)2)2* → Mo(CH3C(CH2)(CH3)N)((CH3)3CN)(N(CH3)2)2* + H*", "covered_by": "NH*, 15 in the cell, or 9.0 a nm²", "face": "Mo(321)", "about": "Part of a network of reactions for the thermal atomic layer deposition of Mo on itself. The slab was cut from the crystal at rev-vdW-DF2's lattice (a = 3.149 Å), and is 8.2 Å thick, with its lowest 45% of atoms held. It has narrow (110) terraces, between close-packed steps. In rev-vdW-DF2's tests of this slab with Cl, CO and an adatom, a finer k-mesh than the energies' moved an energy of adsorption by up to 0.02 eV (0.9%), a wider cell (where the site was the same) by 0.010 eV (0.5%), and more held layers by 0.007 eV (0.4%), where the percentages are of those energies' mean size.", "method": "Plane-wave PAW DFT in our DFT code. rev-vdW-DF2 made the structures and vibrations, from starts that learned potentials proposed, and r²SCAN+rVV10, optB88-vdW and RPBE are single points on those structures. optB88-vdW is close kin to rev-vdW-DF2, so their agreement shows little. RPBE has no dispersion, so it binds large fragments too weakly, to the slab and to each other. A star marks what is adsorbed. Energies are electronic, with no zero-point energy unless they say so. PET-MAD ran with D3 dispersion. The slab is Mo99, with its lowest 45 atoms held, in a cell of 1.67 nm² by 30 Å, with a dipole correction. Its k-mesh is 2×2 shifted for structures and 2×2 shifted for energies, which are extrapolated from a Gaussian smearing of 0.2 eV. Each energy had a search for lower electronic states. rev-vdW-DF2's also tested for a magnet, and the other methods have spin only where it found one. In a bond or a structure the slab's atoms are marked (s) and the layer's (l), and z is from the slab's highest atom under the layer alone. Atoms count as bonded within 1.22 times the sum of their covalent radii plus 0.1 Å, and hollows of different stacking aren't told apart. Wavenumbers are with the slab held still, so by the reduced mass the stretch of a bond to one of its atoms is too low, by up to about half where that atom is much the lighter. The layer is held still too, so the stretch of a heavy atom's bond to one of its light atoms can be several times too low. The layer's copies are spectators, and whatever the equation names is added to them. Every structure has that same count, which stay whole on the slab but are arranged anew, and its energy is taken against the layer alone, as its own search arranged it, which needn't be the lowest way. What is added can squeeze the spectators into the rest of a small cell, which can cost more than on a wide face at this coverage. Only a metal atom that is added, bare or in a complex, may bond to spectators, and not if one of its ligands is their like. Any other bond to one counts as another species, and so as another step. Whether such a layer would form, or last at a process's temperature, isn't tested here. Each reactant and product is at its lowest found, in a cell of its own with the whole layer. But Mo((CH3)3CN)2(N(CH3)2)2* was sought by landing the free molecule, so a lower form may lie behind a barrier. A path may pass through such a form, and the values still count from the given one.", "the_layer_alone_in_rev-vdW-DF2": {"copies_by_their_bonds": {"N to 3 Mo": 15}}, "search": "The learned potential PET-MAD began 18 scans and 40 guesses with the bonds half made, tried tops in 112 further arrangements of the spectators, and refined the lowest. A further search put DFT's top on the clean face among the spectators. Another search began from a low pose of Mo((CH3)3CN)2(N(CH3)2)2* that DFT had relaxed, and DFT also tried pulling that apart. DFT tried only the lowest few paths, and a lower one may exist. Moves between sites, of the spectators too, are taken to be faster than the step.", "known_errors": ["Against 15 barriers of small molecules on Ru, Rh, Ir and NiAl, derived from measurements (three are those of functionals that match molecular beams, one of them RPBE), the mean absolute error was 0.41 eV (46% of the mean size) in rev-vdW-DF2, 0.50 (55%) in r²SCAN+rVV10, 0.35 (39%) in optB88-vdW and 0.16 (18%) in RPBE. On average rev-vdW-DF2 put the 7 from the gas 0.56 eV (77%) too low, the 5 splittings on the surface 0.29 eV (31%) too low and the 3 recombinations 0.28 eV (22%) too high. In rev-vdW-DF2, 29 differences between them of over 0.2 eV (0.87 on average) were 58% off, and 86% had the right sign. So rev-vdW-DF2 missed our pass mark (0.2 eV and 25%, with differences under 50% off and 85% right in sign). RPBE met it. Trends between faces are barely tested. No measured case had a halogen, a precursor or a large ligand, or was on Mo or a silicide.", "In all 26 whole reactions that were checked against tabulated enthalpies (of metal halides, carbonyls and RuO₄), all four methods put the way from the gaseous precursor to the film too far uphill, by a mean 1.6 to 1.9 eV a molecule (47% to 57% of the mean size). Their spread doesn't show this error, and how it's shared among the steps is unknown.", "That check is of clean faces. Among spectators only two values were checked, water's binding among O on Ru and CO's barrier to burning among O on Rh (with 0.44 of a layer, against the measured 0.5), and the mean absolute error was 0.18 eV (20% of the mean size) in rev-vdW-DF2, 0.33 (37%) in r²SCAN+rVV10, 0.18 (21%) in optB88-vdW and 0.27 (30%) in RPBE. These are too few for a pass.", "A lower arrangement may exist. A fragment that is no step's reactant has seldom had such a start.", "Of 161 random states and tops on covered faces, a search twice as long from another seed found one lower by over 0.1 eV for 29 (18%), by 1.12 eV at most, and only a higher one for 25. It found one for 1 of the 2 that had none.", "In 14 random cases with no spin in the narrower cells, VASP's r²SCAN+rVV10 gave the saddles' heights over their two ends within 0.008 eV of this program's on average (1.0% of their mean size), and 0.04 eV at worst."], "outcome": "The top is a saddle that was converged on DFT's forces, with a negative curvature along its mode. DFT relaxations from its two sides gave the structures before and after it. Those could stop at 0.05 eV/Å, so either may be a shelf and no true minimum.", "top_above_the_reactants_eV": {"covered": {"rev-vdW-DF2": 2.22, "r²SCAN+rVV10": 2.36, "optB88-vdW": 2.3, "RPBE": 1.57, "range": "0.79 eV, 37% of their mean size (0.14 eV without RPBE)"}}, "top_above_the_free_molecule_eV": {"covered": {"rev-vdW-DF2": 0.15, "r²SCAN+rVV10": -0.13, "optB88-vdW": -0.09, "RPBE": 2.42, "range": "2.55 eV, 366% of their mean size (0.28 eV without RPBE)", "signs": "differ"}}, "rates": {"about": "By transition-state theory, at kT/h over the highest in free energy of the top and the two sides, with no tunnelling, diffusion or count of equivalent paths. Where two fragments meet, a constant is per site, and is to be multiplied by both coverages. The adsorbate's atoms vibrate harmonically on a rigid slab, with imaginary modes and those under 50 cm⁻¹ raised to that, which understates the entropy of what is loosely bound. They leave out the layer's own vibrations and the entropy of its arrangements. The products apart have no energy here, so no rise to them is counted.", "°C": [200, 300, 400], "forward": {"rev-vdW-DF2_zero_point_change_to_the_top_eV": -0.27, "rev-vdW-DF2_prefactor_over_the_top_at_300_°C_per_s": "1.0e+15", "log10_rate_constant_per_s": {"rev-vdW-DF2": [-5.9, -2.1, 0.5], "r²SCAN+rVV10": [-7.5, -3.4, -0.5], "optB88-vdW": [-6.8, -2.8, 0.0], "RPBE": [1.0, 3.6, 5.4], "range": [8.5, 7.0, 5.9], "range_without_RPBE": [1.6, 1.3, 1.0]}}, "from_the_gas": {"about": "Of an ideal gas that is trapped at every collision, and then either leaves or takes this step, on 15 sites a nm². It assumes a free way to where the path begins, which may be a ready hole in the layer, so the real chance may be orders of magnitude lower.", "collisions_per_site_and_s_at_10_Pa": [4500.0, 4100.0, 3700.0], "log10_chance_per_collision_if_the_way_in_is_free": {"rev-vdW-DF2": [-7.9, -7.8, -7.6], "r²SCAN+rVV10": [-4.9, -5.3, -5.5], "optB88-vdW": [-5.4, -5.7, -5.9], "RPBE": [-32.1, -27.7, -24.6], "range": [27.2, 22.4, 19.1], "range_without_RPBE": [3.0, 2.5, 2.1]}}}, "in_rev-vdW-DF2": {"apart": {"Mo((CH3)3CN)2(N(CH3)2)2*": "Mo to 2 Mo; N to 1 Mo (×2)"}, "along_the_path": {"before": {"eV_against_the_top_on_the_structures_mesh": -1.12, "parting_C11–H14_Å": 1.1, "bonded": "no bond to the slab"}, "top": {"eV_against_the_top_on_the_structures_mesh": 0.0, "parting_C11–H14_Å": 1.54, "bonded": "C to 1 Mo; H to 1 Mo"}, "after": {"eV_against_the_top_on_the_structures_mesh": -0.64, "parting_C11–H14_Å": 2.49, "bonded": "C to 1 Mo; H to 3 Mo"}}, "at_the_top": {"bonds_to_the_slab_Å": {"C11–Mo(s)": [2.42], "H14–Mo(s)": [1.83]}, "own_bonds_Å": {"C2–C6": 1.54, "C6–C7": 1.53, "C6–C11": 1.55, "Mo1–N15": 1.78, "C6–N15": 1.45, "C16–C20": 1.54, "C20–C21": 1.54, "C20–C25": 1.54, "Mo1–N29": 1.77, "C20–N29": 1.44, "Mo1–N34": 1.98, "C30–N34": 1.45, "N34–C35": 1.45, "Mo1–N43": 1.97, "C39–N43": 1.45, "N43–C44": 1.45}, "bader_charge_e": -0.39, "bader_charges_e": {"Mo1": 2.15, "C2": 0.03, "C6": 0.38, "C7": 0.0, "C11": -0.2, "N15": -1.06, "C16": 0.03, "C20": 0.41, "C21": 0.02, "C25": 0.02, "N29": -1.1, "C30": 0.34, "N34": -1.1, "C35": 0.33, "C39": 0.35, "N43": -1.09, "C44": 0.35}, "work_function_eV": {"the_layer_alone": 3.01, "with_it": 2.76}, "wavenumbers_cm-1": "1114i 31 36 48 53 60 62 72 77 81 85 91 96 105 121 129 143 150 155 184 203 208 217 225 234 243 249 261 280 286 288 306 314 318 330 337 342 351 366 377 413 458 500 507 525 541 557 568 573 617 741 789 807 890 890 899 929 939 954 964 966 1006 1009 1032 1040 1040 1060 1064 1065 1103 1108 1121 1135 1151 1153 1155 1182 1188 1191 1216 1227 1237 1240 1304 1333 1335 1336 1366 1380 1381 1387 1401 1402 1410 1417 1419 1421 1424 1427 1429 1430 1432 1433 1437 1438 1440 1442 1445 1447 1455 1462 1572 2812 2832 2845 2859 2865 2872 2876 2878 2892 2902 2921 2924 2934 2938 2972 2987 2990 2990 2995 3002 3008 3008 3008 3010 3011 3018 3025 3034 3048", "to_the_nearest_spectators_Å": ["H3–H(l) 2.05", "H26–H(l) 2.19", "H26–H(l) 2.24"], "structure_Å": "Mo1 0.00 0.00 4.69; C2 1.36 -3.64 4.01; H3 1.87 -4.43 3.44; H4 2.06 -3.21 4.73; H5 0.52 -4.10 4.56; C6 0.84 -2.55 3.05; C7 2.04 -1.88 2.37; H8 1.72 -1.15 1.61; H9 2.67 -1.38 3.12; H10 2.68 -2.65 1.89; C11 -0.18 -3.15 2.04; H12 -0.57 -4.10 2.45; H13 -1.03 -2.46 1.97; H14 0.15 -2.77 0.58; N15 0.15 -1.56 3.86; C16 3.02 2.05 6.05; H17 3.96 2.61 6.11; H18 3.16 1.07 6.52; H19 2.25 2.60 6.61; C20 2.59 1.87 4.58; C21 2.33 3.25 3.94; H22 1.99 3.15 2.90; H23 1.56 3.79 4.51; H24 3.25 3.86 3.95; C25 3.70 1.13 3.81; H26 3.39 0.93 2.78; H27 3.93 0.17 4.30; H28 4.63 1.73 3.79; N29 1.36 1.12 4.54; C30 -1.73 2.39 3.83; H31 -0.75 2.88 3.93; H32 -2.42 2.83 4.58; H33 -2.13 2.61 2.83; N34 -1.60 0.95 4.02; C35 -2.86 0.26 3.81; H36 -3.28 0.51 2.81; H37 -3.61 0.55 4.57; H38 -2.72 -0.83 3.88; C39 -0.38 -1.79 7.17; H40 -0.41 -2.55 6.38; H41 -1.31 -1.86 7.77; H42 0.47 -2.01 7.85; N43 -0.25 -0.46 6.59; C44 -0.22 0.58 7.60; H45 -0.12 1.57 7.14; H46 0.63 0.44 8.30; H47 -1.15 0.58 8.20; Mo(s) 0.08 -4.53 0.07; H(l) 2.17 -5.51 1.72; H(l) 4.01 2.65 1.58; H(l) 1.52 1.22 1.58"}}, "notes": ["The two faces' tops are bound in unlike ways, so their difference includes a change of path.", "In RPBE the reactant lies above the free molecule at this structure, so barriers and rates from that state mean little there."], "doubts": ["The barrier to getting through the layer from the gas has no estimate here, and may be what limits this step.", "Some of these results are doubtful; see the notes after them."], "notes_on_the_results": {"doubts": ["On PET-MAD 9 of 56 starts of Mo((CH3)3CN)2(N(CH3)2)2* broke up, so it may split where it reaches the slab, as most of those starts put it in a ready hole in the layer. Its state is only the lowest that stayed whole.", "In rev-vdW-DF2 3 of 7 starts of Mo((CH3)3CN)2(N(CH3)2)2* on the clean face didn't stay as they were. The lowest of those became Mo((CH3)3CN)2(N(CH3)2)* + N(CH3)2*, 1.67 eV below the given state, which may be short-lived."]}, "run_times": ["a search for a fragment's layers with the learned potential PET-MAD (171 atoms): 4,834 s on 16 vCPUs (Intel Xeon).", "anneals by molecular dynamics, and relaxations with a learned potential, and not DFT (129 atoms): 99 s on one shared H100.", "relaxations with a learned potential, and not DFT (129 atoms): 1 s on one shared H100.", "rev-vdW-DF2 relaxation of a slab in our DFT code, 4 runs (129 atoms): 117 to 256 s each on 16 vCPUs (AMD EPYC, Intel Xeon).", "rev-vdW-DF2 single point on a slab in our DFT code, with a search for lower electronic states, 4 runs (129 to 176 atoms): 97 to 1,658 s each on 16 vCPUs (AMD EPYC, Intel Xeon).", "a search for a fragment's poses with the learned potential PET-MAD (146 atoms): 4,624 s on 16 vCPUs (Intel Xeon).", "a search for a step's saddles with the learned potential PET-MAD, 4 runs (146 to 176 atoms): 1,462 to 4,558 s each on 16 vCPUs (Intel Xeon).", "a search for a fragment's poses among spectators with the learned potential PET-MAD (176 atoms): 1,140 s on 16 vCPUs (AMD EPYC).", "rev-vdW-DF2 search for a saddle and its ends in our DFT code, with the learned potential PET-MAD choosing the steps, 3 runs (176 atoms): 1,797 to 5,119 s each on 16 vCPUs (AMD EPYC, Intel Xeon).", "r²SCAN+rVV10 single point on a slab in our DFT code, with a search for lower electronic states, 2 runs (129 to 176 atoms): 598 to 1,080 s each on 16 vCPUs (Intel Xeon).", "optB88-vdW single point on a slab in our DFT code, with a search for lower electronic states, 2 runs (129 to 176 atoms): 99 to 154 s each on 16 vCPUs (Intel Xeon).", "RPBE single point on a slab in our DFT code, with a search for lower electronic states, 2 runs (129 to 176 atoms): 129 to 160 s each on 16 vCPUs (Intel Xeon).", "rev-vdW-DF2 force constants of an adsorbate by finite differences in our DFT code, 8 runs (176 atoms): 2,110 to 5,906 s each on 16 vCPUs (Intel Xeon)."]}